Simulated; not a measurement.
{"formula": "Ba2CaO3", "space_group": "P-3m1", "property": "electronic permittivity and Born charges", "method": {"name": "HSE06 perturbation theory, with the ions held, on the structure from r²SCAN", "program": "dft", "known_error": "In our tests of HSE06 on 19 crystals without moments, the electronic permittivity was typically 2% from the measured one, and at worst 35% too low."}, "notes": ["The indices and the reflectance, at normal incidence, hold well below the gap and above the vibrations, and the polarisability is by Clausius and Mossotti's relation. A single permittivity is a mean over directions, and the single index and the reflectance follow from the mean electronic permittivity. The principal indices are listed lowest first, and the birefringence is their spread.", "Tensors have x along a and y in the plane of a and b, and a Born tensor is that of the atom at its site's listed position, with a row for each direction of the field. An element's sites are numbered in the structure's order.", "The structure's stability wasn't tested in HSE06.", "The remaining notes are on the crystal's structure and ground state.", "The gap in r²SCAN is typically 20 to 30% too narrow, by our tests."], "values": {"electronic_permittivity": 3.65, "refractive_index": 1.91, "principal_refractive_indices": [1.909, 1.909, 1.912], "birefringence": 0.003, "reflectance_below_the_gap": 0.098, "electronic_polarisability_Å3_per_formula_unit": 12.5, "electronic_permittivity_tensor": [[3.65, 0, 0], [0, 3.65, 0], [0, 0, 3.66]], "born_charges_e": [{"site": "Ba", "mean": 2.68, "tensor": [[2.65, 0, 0], [0, 2.65, 0], [0, 0, 2.74]]}, {"site": "Ca", "mean": 2.39, "tensor": [[2.36, 0, 0], [0, 2.36, 0], [0, 0, 2.43]]}, {"site": "O1", "mean": -2.68, "tensor": [[-2.64, 0, 0], [0, -2.64, 0], [0, 0, -2.74]]}, {"site": "O2", "mean": -2.53, "tensor": [[-2.51, 0, 0], [0, -2.51, 0], [0, 0, -2.58]]}]}, "structure": {"cell": {"a": 3.728, "c": 9.281}, "sites": [["Ba", "2d", "1/3", "2/3", 0.3205], ["Ca", "1a", 0, 0, 0], ["O", "1b", 0, 0, 0.5], ["O", "2d", "1/3", "2/3", 0.8585]], "relaxed_in": "r²SCAN", "starting_structure": "a calculated one from the Open Quantum Materials Database"}, "ground_state": {"method": "r²SCAN", "program": "dft", "energy_above_hull_meV_per_atom": 89, "magnetic_order": "none"}, "run_times": {"this_property": ["HSE06 single point (6 atoms, 50 k-points): 6 s on 16 vCPUs (Intel Xeon).", "HSE06 DFPT permittivity and Born charges with their ground state (6 atoms, 50 k-points, further k-points of its own for the field's response): 32 s on 16 vCPUs (Intel Xeon).", "Together these used 10 vCPU-minutes."]}}